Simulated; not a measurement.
{"formula": "LiNi2Si", "space_group": "Fm-3m", "property": "plasma frequency and Fermi velocity", "method": {"name": "r²SCAN", "program": "The DFT code and BoltzTraP2 26.3.1", "known_error": "In our tests on 28 metals, its plasma frequencies missed the measured ones by 13% in the median and were mostly too high, most of all in the magnets Fe and FeSn, at 1.7 and 2.6 times the measured."}, "notes": ["BoltzTraP2 interpolated the bands from 165 irreducible k-points. The sums over the Fermi surface are at 300 K, without spin–orbit coupling. The plasma frequency is Drude's, unscreened. All electrons are taken to have one mean free path λ, which isn't calculated. Correlations that make electrons heavier are left out."], "values": {"plasma_frequency_eV": 6.96, "rms_fermi_velocity_1e5_m_per_s": 5.95, "resistivity_times_mean_free_path_1e-16_ohm_m2": 6.35}, "structure": {"cell": {"a": 5.486}, "sites": [["Li", "4a", 0, 0, 0], ["Ni", "8c", 0.25, 0.25, 0.25], ["Si", "4b", 0.5, 0.5, 0.5]], "relaxed_in": "r²SCAN", "starting_structure": "a calculated one from the Materials Project"}, "ground_state": {"method": "r²SCAN", "program": "dft", "energy_above_hull_meV_per_atom": 0, "magnetic_order": "none"}, "notes_on_the_results": {"notes": ["On their own k-mesh, these sums have 0.54 states per eV and atom at the Fermi level."]}, "run_times": {"this_property": ["r²SCAN single point with band energies, 3 runs (4 atoms, 1,024 k-points): from 5 s (bands at 72 k-points) to 7 s (bands at 320 k-points) on 4 vCPUs (AMD EPYC), summing to 18 s.", "BoltzTraP2, band interpolation and Boltzmann transport, 2 runs (4 atoms, 3 bands): 8 s (72 irreducible k-points) and 8 s (165 irreducible k-points) on 4 vCPUs (AMD EPYC).", "Together these used 2.3 vCPU-minutes."]}}